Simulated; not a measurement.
{"formula": "SrBeF4", "space_group": "P2_1/c", "property": "surface energy and band edges", "of": {"face": "(1 1 -1)", "termination": "F (out of 3 F), with 2 F (out of 3 F) at 0.38 Å and Sr at 0.69 Å beneath it as cut"}, "method": {"name": "r²SCAN on a slab, with HSE06 for the band edges that are marked so", "program": "dft", "known_error": "In our tests on ten faces, ionisation energies were on average 0.4 eV off in HSE06 and 0.8 in r²SCAN, and up to 1.1 and 1.7 too low (MgO), and seven faces' affinities 0.3 and 0.4 eV off on average, and up to 0.9 and 1.2; the surface energy is untested."}, "notes": ["The band edges are the crystal's own, and leave out the face's states in the gap.", "The cut isn't flat, but goes round some atoms.", "The cut breaks 18.1 Sr–F (2.45 to 2.70 Å) bonds per nm², for the two new faces together.", "The slab is bare and stoichiometric. A learned potential (PET-OMat) chose its cut and starting positions, from which r²SCAN relaxed it, with its middle held. A reconstruction may have been missed.", "The remaining notes are on the crystal's structure and ground state.", "The gap of a halide in r²SCAN is typically 25 to 35% too narrow, by our tests."], "caution": "Some of these results are doubtful; see the notes after them.", "structure": {"cell": {"a": 5.315, "b": 8.209, "c": 8.572, "beta": 127.76}, "sites": [["Sr", "4e", 0.0357, 0.1907, 0.3334], ["Be", "4e", 0.4318, 0.5475, 0.6835], ["F", "4e", 0.2064, 0.0889, 0.6794], ["F", "4e", 0.2395, 0.6811, 0.528], ["F", "4e", 0.3036, 0.5464, 0.8047], ["F", "4e", 0.4105, 0.1221, 0.1009]], "relaxed_in": "r²SCAN", "starting_structure": "a calculated one from the Materials Project", "slab": {"atoms": 120, "thickness_A": 22.3, "surface_cell": {"a": 6.78, "b": 9.78, "gamma": 90.3}}}, "values": {"surface_energy_J_per_m2": 0.5, "ionisation_energy_eV": 9.38, "electron_affinity_eV": 0.76, "ionisation_energy_hse06_eV": 10.5, "electron_affinity_hse06_eV": 0.51, "gap_at_face_eV": 7.81, "filled_surface_states_above_valence_top_eV": 0.49, "empty_surface_states_below_conduction_bottom_eV": 0.32, "tensile_surface_stress_averaged_over_directions_N_per_m": 1.4, "outer_atoms_move_out_from_slab_middle_A": {"F": -0.06}}, "ground_state": {"method": "r²SCAN", "program": "dft", "energy_above_hull_meV_per_atom": 7, "magnetic_order": "none"}, "notes_on_the_results": {"notes": ["The lowest of the face's empty states lies only 1.08 eV under the vacuum level, and so may reach well outside the face.", "The gap is wider than any in our tests, so the band edges may be off by more than in those.", "The remaining notes are on the crystal's structure and ground state.", "The crystal lies 7 meV per atom above another structure of this formula, one built by analogy with a form of SrBeH₄, in space group P2_1/c too but with its atoms arranged differently."]}, "run_times": {"this_property": ["The learned potential PET-OMat, first guess at the structure, which DFT may not use (24 atoms): 8 s on 4 vCPUs (Intel Xeon).", "The learned potential PET-OMat, screening and relaxations of candidate slabs, 3 runs (at most 128 atoms): from 66 s (1 face) to 8.4 min (13 faces) on 16 vCPUs, summing to 14 min.", "r²SCAN relaxation in a fixed cell, 6 runs (cell with vacuum): from 21 s (48 atoms, 8 k-points, 6 steps) to 1.9 min (72 atoms, 6 k-points, 7 steps) on 16 vCPUs, summing to 5.6 min.", "r²SCAN single point, 8 runs (cell with vacuum): from 15 s (48 atoms, 6 k-points) to 34 s (120 atoms, 9 k-points) on 16 vCPUs, summing to 3.2 min.", "r²SCAN single point, 4 runs: from 15 s (24 atoms, 36 k-points) to 57 s (48 atoms, 6 k-points, cell with vacuum) on 4 vCPUs (Intel Xeon), summing to 1.9 min.", "r²SCAN single point with band energies, 3 runs (cell with vacuum): from 59 s to 2.8 min (both of those: 72 atoms, 12 k-points, bands at 29 k-points) on 16 vCPUs, summing to 5.3 min.", "r²SCAN single point with band energies, 2 runs (24 atoms, 24 k-points, bands at 1 k-point): 17 s each on 4 vCPUs (Intel Xeon).", "HSE06 single point, 4 runs: from 14 s (24 atoms, 24 k-points) to 2.0 min (48 atoms, 6 k-points, cell with vacuum) on 16 vCPUs, summing to 4.3 min.", "Together these used 8.8 vCPU-hours.", "These runs were for 3 cuts of its faces together."]}}